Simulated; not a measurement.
{"formula": "Fr4PtS", "space_group": "P4/mmm", "property": "band gap", "method": {"name": "HSE06, without phonons or spin–orbit coupling, but for the values that name the coupling", "program": "dft", "known_error": "In our tests on nine compounds of Pd, Pt or Ir without moments, none an oxide, fluoride or chloride, HSE06 missed the measured gap by 0.3 eV on average, either way."}, "notes": ["The change that spin–orbit coupling makes to the gap is from HSE06 made self-consistent with it.", "The remaining notes are on the crystal's structure and ground state.", "Nearly all the compounds of Fr from which the hull is built are copies of like elements' compounds, so a missing competing phase is likelier than usual."], "structure": {"cell": {"a": 5.878, "c": 8.283}, "sites": [["Fr", "4i", 0, 0.5, 0.2493], ["Pt", "1a", 0, 0, 0], ["S", "1d", 0.5, 0.5, 0.5]], "relaxed_in": "r²SCAN", "starting_structure": "a guess, made by putting other elements into another crystal's structure, with its cell estimated from like compounds, by learned potentials and a fit to DFT's volumes"}, "values": {"band_gap_eV": 1.55, "gap_type": "indirect", "valence_top_at": "A", "conduction_bottom_at": "Z", "least_direct_gap_eV": 1.83, "least_direct_gap_at": "Z", "band_gap_with_spin_orbit_eV": 1.45, "gap_type_with_spin_orbit": "direct, or nearly so", "least_direct_gap_with_spin_orbit_eV": 1.45}, "ground_state": {"method": "r²SCAN", "program": "dft", "energy_above_hull_meV_per_atom": 48, "band_gap_eV": 1.17, "band_gap_with_spin_orbit_eV": 0.83, "magnetic_order": "none"}, "run_times": {"this_property": ["HSE06 single point with band energies (6 atoms, 64 k-points, bands at 1 k-point): 13 s on 32 vCPUs (Intel Xeon).", "HSE06 single point with band energies (6 atoms, 18 k-points, bands at 2 k-points): 13 s on 16 vCPUs (Intel Xeon).", "HSE06+SOC single point with band energies (6 atoms, 18 k-points, bands at 2 k-points): 15 min on 32 vCPUs (Intel Xeon).", "Together these used 8.2 vCPU-hours."]}}